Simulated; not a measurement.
{"title": "A matched pair for the selective deposition of HfO₂: Hf(NMe₂)₄, with hexyne as the inhibitor, on W(110) and on hydroxylated Si₃N₄", "precursor": "Hf(NMe₂)₄ [tetrakis(dimethylamido)hafnium]", "inhibitor": "hexyne [3-hexyne]", "co-reactant": "H₂O [water]", "series": ["Selective deposition: Hf(NMe₂)₄ [tetrakis(dimethylamido)hafnium], after each inhibitor, on two surfaces. The first is bare W(110), and the second is β-Si₃N₄(0001) with 6.0 OH and 6.0 NH per nm²", "Selective deposition: Hf(NMe₂)₄ [tetrakis(dimethylamido)hafnium], after hexyne [3-hexyne], on two surfaces. The first is bare W(110), and the second is each member in turn"], "method": "Plane-wave PAW DFT, on periodic slabs. Learned potentials quenched any glass and proposed the poses and paths, and r²SCAN+rVV10 refined the lowest, so it gives the structures, bond lengths and charges. The other functionals' energies are single points on those structures, with hybrids only where the slab has a gap. A lower pose or path may exist, and only a few sorts of first reaction were searched. On a layer those were up to three sorts at what is left of the surface, and one attack on the inhibitor.", "known_errors": "Such calculations failed our test of whether they predict a measured selectivity. A kinetic rule, which we fixed beforehand, turned their energies into a call of growth on one surface, on the other, or with no selectivity. It was right for 22 of 50 published cases (44%), where always saying “no selectivity” is right for 25. Of the 25 selective cases it got 6 and had 3 backwards, and it called 9 of the other 25 selective. Where all the functionals agreed it was right for 19 of 38. On 24 further cases it got 11, as does that same guess. This tests the slabs, the energies and that rule together, and says nothing of any one energy's accuracy. The simpler comparisons of rates that are given here weren't tested themselves, and neither they nor the methods' agreement should be read as a forecast of whether or where a film grows. Each surface is one small, ideal patch, which is taken to stay as it is. A rate is that of the most reactive site that was found, however scarce, so a face with few such sites can seem as reactive as one with many. Steps, grain boundaries, dirt, later reactions, the precursor's decomposition in the gas and the growth of nuclei are left out, so a ratio of first steps' rates isn't a film's selectivity. This method's transition states missed our check against measurements: r²SCAN+rVV10 put 18 of 19, mostly of small molecules on silicon and metals, lower against the gas than experiments do, and was off by 0.38 eV on average (76% of their mean size, or 3.7 decades in a rate at 250 °C), and rev-vdW-DF2 by 0.30 eV (59%). A second check judged r²SCAN+rVV10's mean errors by pass marks that we fixed beforehand. Its measurements are mostly of small molecules, and its desorptions mostly of weakly bound ones, near 200 K. The 55 free-energy barriers to desorption from metals were 22% off, mostly too high, which passes, but is no better than guessing one value for all (rev-vdW-DF2 was 30% off, mostly too low, and misses). Without Au and Ag r²SCAN+rVV10's error is 32%, which would miss. The 31 on bare oxides and graphite were 18% off, which passes (rev-vdW-DF2 was 29% off, and misses). The 20 prefactors of desorption were 1.5 decades off, mostly too high, which only just passes, but is no better than guessing one value for all. The 16 free-energy barriers to a first reaction on metals were 26% off, mostly too low, which misses (rev-vdW-DF2 was 26% off, mostly too low, and misses). The 14 free-energy barriers to a layer's decomposition on metals were 51% off, mostly too high, which misses, and is no better than guessing one value for all (rev-vdW-DF2 was 50% off, and misses). The worst was four times too high, in a perfect layer that left its fragments no free site, and 3 more layers gave no value. The 10 chances that a precursor reacts at a collision were 4.2 decades off, too high in 8, which misses, and is no better than guessing one value for all (rev-vdW-DF2 was 4.0 decades off, too high in 8, and misses). About half of those references are our estimates from the dose that saturates a face, whereas the calculation is for its best site. The 12 chances that H₂ or CH₄ reacts at a collision with a metal were 1.6 decades off, too high in 12, which passes (rev-vdW-DF2 was 1.0 decades off, too high in 10, and passes). The 43 full layers' densities were 27% off, which misses. On metals the outcome was right for 42 of 43 molecules that react on heating, and 18 of 27 that leave whole, which misses. Another 5 of its slowest cases hadn't ended. No rate was checked for a precursor of Mo, Ru or Hf, on a native oxide, or for any precursor on a layer. The hydroxylated Si₃N₄ slab isn't in its lowest form. The values here count from the slab as it was prepared, unless they say otherwise.", "definitions": "Energies are electronic ones, in eV, with no zero-point term. A binding energy, a top and a reaction energy count from the surface and the molecule apart, and are negative where they lie lower. A reaction's top is its highest saddle, or what stands in for one, and its products may lie higher still. Its barrier is that top above the whole molecule's bound state, as it's given. No barrier was searched between that state and the gas or a path's start, so the desorption barrier is taken as the binding's size. A reaction's values are those of the site where its path was followed, and its product may lie lower at another. A table of the fastest reaction's rates takes each method's own fastest at each temperature. But on a layer each reaction's way in from the gas was followed too, and gives the top where it's the harder step. A layer's loss counts from the intact layer, with any co-reactant apart. It's that of one of the better-held molecules, so a weaker one may go sooner, and the last ones later. A method that has no value for it is given r²SCAN+rVV10's in the fates. Those and the uptakes are a freshly dosed layer's, before any co-reactant. A star marks what is bound to the surface, and ·H a molecule or ligand that has taken up a hydrogen.", "rates": {"about": "Rates are by transition-state theory, from each named method's energies on r²SCAN+rVV10's structures, with a value for each temperature. The spread is the range of the methods' logarithms. rev-vdW-DF2 and optB88-vdW are close kin, so their agreement shows little. Gases are ideal, with their translation, rigid rotation, symmetry number and spin. Calculated vibrations are r²SCAN+rVV10's harmonic ones, of the whole molecule and of the surface's light atoms that it engages. A small imaginary one counts as real, and any under 50 cm⁻¹ is raised to that. Estimated vibrations come from a rule of ours, which turns a gas's rigid motions into soft vibrations and is fitted to calculated ones, so their prefactors are only typical ones. On 919 calculated states, most of them outside that fit, it misses the free energy's thermal part by 12% on average (about 13-fold in a rate at 280 °C), and by far more with bulky ligands, so it's shifted to match a like calculated state where there is one. For a bulky precursor that is bonded or reacting on an insulator's layer, that shift instead comes from fits of ours to how tightly its structure is held, made on about 4,000 calculated states. With each face left out in turn, they miss those states' thermal part by 5% on average (about threefold in a rate at 250 °C). They're less sure in the most crowded states, and at a top that is no saddle. On a conductor's layer the same fits are used, and are less sure, since they were made on insulators. They're corrected there by half of their mean miss on the clean face, for that precursor or else for others. Every site is taken to cover 0.2 nm², to match the calculated one, to ignore its neighbours and to trap each molecule that strikes it while it's empty. Desorption follows from that by detailed balance. “At once” marks a constant over kT/h, about 10¹³ s⁻¹, where this theory fails and no spread is given. A reaction's rate is how fast an unreacted site is converted for good, if that were its only reaction. A product can fall back until its by-product leaves, or until a further step uses it up, which is assumed to take a second. Only the time that a site spends unreacted is counted, so a rate can exceed that step's. A layer's group that leaves as a molecule counts as lost only once it's in the gas. An H atom that splits off an arriving molecule on a metal is assumed not to return. The rate includes the wait for a molecule, so it can't exceed the collisions, and methods that all reach that limit may still differ on the barrier. Tunnelling, other conformers and a weakly bound molecule's free gliding are left out, so the spread isn't the whole error. These are single steps on an ideal face, and not rates of growth.", "celsius": [150, 250, 350], "pressures_Pa": {"precursor": 10, "inhibitor": 100, "co-reactant": 100}}, "surfaces": {"W(110)": {"is": "bare W(110)", "work_function_eV": {"r²SCAN+rVV10": 4.99}}, "hydroxylated Si₃N₄": {"is": "β-Si₃N₄(0001) with 6.0 OH and 6.0 NH per nm²", "note": "The crystal's own narrow channels run straight through the slab, to its held back. Its lowest empty level lies at its back.", "slab's_band_edges_from_the_vacuum_eV": {"r²SCAN+rVV10": {"highest_filled": -6.61, "lowest_empty": -1.92}, "HSE06-D3(BJ)": {"highest_filled": -7.25, "lowest_empty": -2.17}}}}, "precursor_on_the_clean_surfaces": {"W(110)": {"cell": "1.13 nm², 64 atoms before the gas, 3×3 k-points and 510 eV", "whole_molecule": {"held_by": "3 bonds between its Hf and the face's W and 3 bonds between its N and the face's W", "shortest_distances_Å": {"its Hf to the face's W": 2.97, "its N to the face's W": 2.3}, "its_most_stretched_bond": "Hf–N, by 7%", "bader_charge_of_the_bound_molecule_e": -0.37, "binding_energy_eV": {"r²SCAN+rVV10": -4.02, "rev-vdW-DF2": -3.41, "optB88-vdW": -3.36, "spread": "0.66 eV (16%)"}, "vibrations": "calculated", "desorption": {"log10_prefactor_per_second_at_250_C": 23.8, "log10_rate_constant_per_second": {"r²SCAN+rVV10": [-23.7, -14.6, -8.5], "rev-vdW-DF2": [-16.6, -8.8, -3.6], "optB88-vdW": [-15.9, -8.3, -3.2], "spread": [7.8, 6.3, 5.3]}}}, "fastest_reaction_by_r²SCAN+rVV10_at_250_C": {"equation": "Hf(NMe₂)₄ → C₈H₂₃HfN₄* + H*, by C–H scission", "sort": "scission of one of its C–H bonds", "lengths_at_its_top_Å": {"C–H, parting": 1.48}, "bader_charge_of_the_gas's_atoms_at_its_end_e": -1.24, "barrier_eV": {"r²SCAN+rVV10": 0.4, "rev-vdW-DF2": 0.37, "optB88-vdW": 0.44, "spread": "0.07 eV (18%)"}, "top_eV": {"r²SCAN+rVV10": -3.62, "rev-vdW-DF2": -3.04, "optB88-vdW": -2.92, "spread": "0.70 eV (19%)"}, "reaction_energy_eV": {"r²SCAN+rVV10": -4.89, "rev-vdW-DF2": -4.13, "optB88-vdW": -3.96, "spread": "0.93 eV (19%)"}, "vibrations": "calculated", "log10_prefactor_per_second_at_250_C": 13.2}, "log10_rate_of_the_fastest_reaction_per_site_per_second": {"r²SCAN+rVV10": [4.1, 4.1, 4.0], "rev-vdW-DF2": [4.1, 4.1, 4.0], "optB88-vdW": [4.1, 4.1, 4.0], "spread": [0.0, 0.0, 0.0]}, "other_reactions": [{"equation": "Hf(NMe₂)₄ → Hf(NMe₂)₃* + NMe₂*", "doubts": ["Some of these results are doubtful; see the notes after them."], "r²SCAN+rVV10": {"reaction_energy_eV": -4.24}, "notes_on_the_results": {"doubts": ["At 250 °C its product mostly falls back.", "One of its bonds parts where no saddle was located, so its saddle is that of another stage."]}}]}, "hydroxylated Si₃N₄": {"cell": "1.50 nm², 150 atoms before the gas, 1×1 k-points and 540 eV", "whole_molecule": {"held_by": "2 hydrogen bonds between its N and the face's H", "shortest_distances_Å": {"its N to the face's H": 1.76}, "bader_charge_of_the_bound_molecule_e": 0.15, "binding_energy_eV": {"r²SCAN+rVV10": -1.04, "rev-vdW-DF2": -0.86, "optB88-vdW": -1.18, "HSE06-D3(BJ)": -1.03, "ωB97M-V": -1.05, "spread": "0.32 eV (31%)"}, "vibrations": "calculated", "desorption": {"log10_prefactor_per_second_at_250_C": 20.6, "log10_rate_constant_per_second": {"r²SCAN+rVV10": [9.3, 11.5, 12.9], "rev-vdW-DF2": [11.4, "at once", "at once"], "optB88-vdW": [7.6, 10.1, 11.8], "HSE06-D3(BJ)": [9.4, 11.6, 13.0], "ωB97M-V": [9.2, 11.4, 12.8], "spread": [3.8, null, null]}}}, "fastest_reaction_by_r²SCAN+rVV10_at_250_C": {"equation": "O–H* + Hf(NMe₂)₄ → O–Hf(NMe₂)₃* + HNMe₂", "doubts": ["Some of these results are doubtful; see the notes after them."], "sort": "exchange of its NMe₂ with the face's O–H", "lengths_at_its_top_Å": {"O–H, parting": 1.16, "H–N, forming": 1.34, "Hf–O, forming": 3.83}, "barrier_eV": {"r²SCAN+rVV10": 0.08, "rev-vdW-DF2": -0.01, "optB88-vdW": 0.05, "HSE06-D3(BJ)": 0.03, "ωB97M-V": 0.19, "spread": "0.20 eV"}, "top_eV": {"r²SCAN+rVV10": -0.95, "rev-vdW-DF2": -0.87, "optB88-vdW": -1.14, "HSE06-D3(BJ)": -1.0, "ωB97M-V": -0.86, "spread": "0.28 eV (29%)"}, "reaction_energy_with_the_by_product_in_the_gas_eV": {"r²SCAN+rVV10": -1.59, "rev-vdW-DF2": -1.44, "optB88-vdW": -1.69, "HSE06-D3(BJ)": -1.73, "ωB97M-V": -1.68, "spread": "0.29 eV (18%)"}, "desorption_barrier_of_the_by_product_eV": {"r²SCAN+rVV10": 0.32, "rev-vdW-DF2": 0.21, "optB88-vdW": 0.32, "HSE06-D3(BJ)": 0.19, "ωB97M-V": 0.33, "spread": "0.14 eV (44%)"}, "vibrations": "calculated", "notes_on_the_results": {"doubts": ["Another proposed path, which might be lower, came to nothing in DFT."]}}, "log10_rate_of_the_fastest_reaction_per_site_per_second": {"r²SCAN+rVV10": [4.1, 4.1, 4.0], "rev-vdW-DF2": [4.1, 4.1, 3.7], "optB88-vdW": [4.1, 4.1, 4.0], "HSE06-D3(BJ)": [4.1, 4.1, 4.0], "ωB97M-V": [4.1, 4.1, 3.7], "spread": [0.0, 0.0, 0.3]}, "other_reactions": [{"equation": "N–H* + Hf(NMe₂)₄ → N–Hf(NMe₂)₃* + HNMe₂", "doubts": ["Some of these results are doubtful; see the notes after them."], "notes_on_the_results": {"doubts": ["Its top is a constrained structure, and no saddle."]}}]}}, "inhibitor_on_the_clean_surfaces": {"W(110)": {"cell": "1.13 nm², 64 atoms before the gas, 3×3 k-points and 510 eV", "whole_molecule": {"held_by": "6 bonds between its C and the face's W", "shortest_distances_Å": {"its C to the face's W": 2.14}, "its_most_stretched_bond": "C–C, by 18%", "bader_charge_of_the_bound_molecule_e": -1.23, "binding_energy_eV": {"r²SCAN+rVV10": -5.03, "rev-vdW-DF2": -4.49, "optB88-vdW": -4.3, "spread": "0.73 eV (15%)"}, "vibrations": "calculated", "desorption": {"log10_prefactor_per_second_at_250_C": 19.1, "log10_rate_constant_per_second": {"r²SCAN+rVV10": [-40.7, -29.2, -21.5], "rev-vdW-DF2": [-34.2, -24.0, -17.1], "optB88-vdW": [-31.9, -22.2, -15.6], "spread": [8.8, 7.0, 5.9]}}}, "fastest_reaction_by_r²SCAN+rVV10_at_250_C": {"equation": "hexyne → C₆H₉* + H*, by C–H scission", "doubts": ["Some of these results are doubtful; see the notes after them."], "sort": "scission of one of its C–H bonds", "lengths_at_its_top_Å": {"C–H, parting": 1.64}, "bader_charge_of_the_gas's_atoms_at_its_end_e": -1.89, "barrier_eV": {"r²SCAN+rVV10": 0.53, "rev-vdW-DF2": 0.49, "optB88-vdW": 0.55, "spread": "0.06 eV (11%)"}, "top_eV": {"r²SCAN+rVV10": -4.5, "rev-vdW-DF2": -3.99, "optB88-vdW": -3.75, "spread": "0.75 eV (17%)"}, "reaction_energy_eV": {"r²SCAN+rVV10": -5.15, "rev-vdW-DF2": -4.57, "optB88-vdW": -4.35, "spread": "0.80 eV (16%)"}, "vibrations": "calculated", "log10_prefactor_per_second_at_250_C": 13.4, "notes_on_the_results": {"doubts": ["By r²SCAN+rVV10 at 250 °C its H could return within a second, so its rate holds only if that H is carried off.", "Its reaction energy is that of a lower form of the product, to which no way was calculated."]}}, "log10_rate_of_the_fastest_reaction_per_site_per_second": {"r²SCAN+rVV10": [5.5, 5.4, 5.4], "rev-vdW-DF2": [5.5, 5.4, 5.4], "optB88-vdW": [5.5, 5.4, 5.4], "spread": [0.0, 0.0, 0.0]}}, "hydroxylated Si₃N₄": {"cell": "1.50 nm², 150 atoms before the gas, 1×1 k-points and 540 eV", "whole_molecule": {"held_by": "no bond or hydrogen bond, going by distances", "shortest_distances_Å": {"its C to the face's H": 2.1}, "bader_charge_of_the_bound_molecule_e": 0.05, "binding_energy_eV": {"r²SCAN+rVV10": -0.65, "rev-vdW-DF2": -0.57, "optB88-vdW": -0.75, "HSE06-D3(BJ)": -0.67, "ωB97M-V": -0.69, "spread": "0.18 eV (28%)"}, "vibrations": "calculated", "desorption": {"log10_prefactor_per_second_at_250_C": 16.9, "log10_rate_constant_per_second": {"r²SCAN+rVV10": [10.4, 11.7, 12.5], "rev-vdW-DF2": [11.4, 12.5, "at once"], "optB88-vdW": [9.2, 10.7, 11.7], "HSE06-D3(BJ)": [10.2, 11.5, 12.3], "ωB97M-V": [10.0, 11.3, 12.2], "spread": [2.2, 1.8, null]}}}, "fastest_reaction_by_r²SCAN+rVV10_at_250_C": {"equation": "O–H* + hexyne → O–(hexyne·H)*", "doubts": ["Some of these results are doubtful; see the notes after them."], "sort": "addition of the face's O–H across its C≡C bond", "lengths_at_its_top_Å": {"O–H, parting": 1.65, "H–C, forming": 1.17, "C–O, forming": 2.39}, "bader_charge_of_the_gas's_atoms_at_its_end_e": 0.62, "barrier_eV": {"r²SCAN+rVV10": 1.84, "rev-vdW-DF2": 1.69, "optB88-vdW": 1.73, "HSE06-D3(BJ)": 1.99, "ωB97M-V": 2.1, "spread": "0.41 eV (22%)"}, "top_eV": {"r²SCAN+rVV10": 1.19, "rev-vdW-DF2": 1.12, "optB88-vdW": 0.98, "HSE06-D3(BJ)": 1.32, "ωB97M-V": 1.41, "spread": "0.43 eV (36%)"}, "reaction_energy_eV": {"r²SCAN+rVV10": -1.48, "rev-vdW-DF2": -1.39, "optB88-vdW": -1.52, "HSE06-D3(BJ)": -1.54, "ωB97M-V": -1.47, "spread": "0.15 eV (10%)"}, "vibrations": "calculated", "log10_prefactor_per_second_at_250_C": 12.6, "notes_on_the_results": {"doubts": ["Its reaction energy is that of a lower form of the product, to which no way was calculated."]}}, "log10_rate_of_the_fastest_reaction_per_site_per_second": {"r²SCAN+rVV10": [-12.9, -10.3, -8.5], "rev-vdW-DF2": [-12.1, -9.6, -7.9], "optB88-vdW": [-10.5, -8.3, -6.8], "HSE06-D3(BJ)": [-14.4, -11.5, -9.5], "ωB97M-V": [-15.6, -12.4, -10.3], "spread": [5.1, 4.1, 3.5]}, "other_reactions": [{"equation": "N–H* + hexyne → N–(hexyne·H)*", "doubts": ["Its top is the highest structure on the lowest way through all that DFT's search calculated, and may be no true saddle."], "r²SCAN+rVV10": {"reaction_energy_eV": -0.41}}]}}, "inhibitor_layers": {"W(110)": {"form": "a layer of C₆H₉ from hexyne, held by C–W bonds (hexyne → C₆H₉* + ½ H₂)", "molecules_in_the_cell": 5, "molecules_per_nm2": 3.4, "height_Å": 4.8, "bonds_to_the_face": {"C–W": {"for_each_molecule": 7.0, "mean_Å": 2.26}}, "share_of_the_face_hidden_from_above": 0.96, "widest_opening_from_above_Å": 1.0, "widest_opening_with_one_missing_Å": 3.5, "energy_of_adding_the_first_eV": {"r²SCAN+rVV10": -4.07, "rev-vdW-DF2": -3.72, "optB88-vdW": -3.58, "spread": "0.49 eV (12%)"}, "loss_by_H₂O": {"equation": "C₆H₉* + H₂O → hexyne + OH*", "doubts": ["Some of these results are doubtful; see the notes after them."], "top_eV": {"rev-vdW-DF2": -0.11, "optB88-vdW": -0.09}, "note": "In r²SCAN+rVV10 its top is crossed far faster than this, and the rate is set by the escape of what leaves.", "reaction_energy_with_the_by_product_adsorbed_eV": {"rev-vdW-DF2": -1.01, "optB88-vdW": -1.09}, "reaction_energy_with_the_by_product_in_the_gas_eV": {"r²SCAN+rVV10": 2.38, "rev-vdW-DF2": 2.11, "optB88-vdW": 1.95, "spread": "0.43 eV (18%)"}, "vibrations": "calculated", "log10_rate_per_molecule_per_second": {"rev-vdW-DF2": [-16.5, -11.5, -8.2], "optB88-vdW": [-15.2, -10.1, -7.0]}, "notes_on_the_results": {"doubts": ["The layer is crowded, in that its weakest molecule gains 1.1 eV less than a lone one in r²SCAN+rVV10. Any one molecule's loss can relieve that, so a fast loss may only thin the layer."]}}}, "hydroxylated Si₃N₄": {"no_layer": "No layer was built, since by r²SCAN+rVV10 the whole molecule leaves within a second even at 100 °C, and no reaction that was found would leave a lasting product within an hour at 1 kPa and up to 400 °C."}}, "precursor_on_a_full_layer": {"W(110)": {"cell": "1.48 nm², with 159 atoms in the slab and its layer, 2×2 k-points and a cutoff of 510 eV", "not_searched": ["No attack on the inhibitor was searched, since none of the usual sorts suits it and this precursor."], "whole_molecule": {"held_by": "no bond or hydrogen bond, going by distances", "shortest_distances_Å": {"its H to an inhibitor's H": 2.26}, "height_of_its_Hf_above_the_undisturbed_layer's_highest_heavy_atom_Å": 3.5, "bader_charge_of_the_bound_molecule_e": 0.02, "binding_energy_eV": {"r²SCAN+rVV10": -0.74, "rev-vdW-DF2": -0.62, "optB88-vdW": -0.92, "spread": "0.30 eV (41%)"}, "vibrations": "estimated", "desorption": {"log10_rate_constant_per_second": {"r²SCAN+rVV10": [11.6, "at once", "at once"], "rev-vdW-DF2": ["at once", "at once", "at once"], "optB88-vdW": [9.5, 11.4, 12.6]}}}, "fastest_reaction_by_r²SCAN+rVV10_at_250_C": {"equation": "Hf(NMe₂)₄ → C₈H₂₃HfN₄* + H*, by C–H scission", "doubts": ["Some of these results are doubtful; see the notes after them."], "sort": "scission of one of its C–H bonds", "lengths_at_its_top_Å": {"C–H, parting": 1.83}, "barrier_eV": {"r²SCAN+rVV10": 1.79, "rev-vdW-DF2": 1.81, "optB88-vdW": 1.8, "spread": "0.02 eV (1%)"}, "top_eV": {"r²SCAN+rVV10": 1.05, "rev-vdW-DF2": 1.19, "optB88-vdW": 0.89, "spread": "0.30 eV (29%)"}, "reaction_energy_eV": {"r²SCAN+rVV10": 0.12, "rev-vdW-DF2": 0.27, "optB88-vdW": 0.02, "spread": "0.25 eV (208%)"}, "vibrations": "estimated", "log10_prefactor_per_second_at_250_C": 11.0, "notes_on_the_results": {"doubts": ["By r²SCAN+rVV10 at 250 °C its H could return within a second, so its rate holds only if that H is carried off.", "Its saddle wasn't followed down to the reactants and the products.", "Its product has a HfC₈H₂₃N₄ with no bond to the face or the layer. Whether that would stay wasn't calculated."]}}, "log10_rate_of_the_fastest_reaction_per_site_per_second": {"r²SCAN+rVV10": [-15.5, -13.3, -11.9], "rev-vdW-DF2": [-17.1, -14.6, -13.0], "optB88-vdW": [-13.5, -11.8, -10.5], "spread": [3.6, 2.8, 2.5]}}}, "precursor_on_a_layer_with_one_molecule_missing": {"W(110)": {"cell": "1.48 nm², with 144 atoms in the slab and its layer, 2×2 k-points and a cutoff of 510 eV", "not_searched": ["No attack on the inhibitor was searched, since none of the usual sorts suits it and this precursor."], "whole_molecule": {"held_by": "no bond or hydrogen bond, going by distances", "shortest_distances_Å": {"its H to the face's W": 3.13}, "height_of_its_Hf_above_the_undisturbed_layer's_highest_heavy_atom_Å": 2.3, "bader_charge_of_the_bound_molecule_e": 0.0, "binding_energy_eV": {"r²SCAN+rVV10": -0.89, "rev-vdW-DF2": -0.73, "optB88-vdW": -1.06, "spread": "0.33 eV (37%)"}, "vibrations": "estimated", "desorption": {"log10_prefactor_per_second_at_250_C": 19.1, "log10_rate_constant_per_second": {"r²SCAN+rVV10": [9.9, 11.6, 12.8], "rev-vdW-DF2": [11.8, "at once", "at once"], "optB88-vdW": [7.8, 10.0, 11.4], "spread": [4.0, null, null]}}}, "fastest_reaction_by_r²SCAN+rVV10_at_250_C": {"equation": "Hf(NMe₂)₄ → C₈H₂₃HfN₄* + H*, by C–H scission", "doubts": ["Some of these results are doubtful; see the notes after them."], "sort": "scission of one of its C–H bonds", "lengths_at_its_top_Å": {"C–H, parting": 1.57}, "barrier_eV": {"r²SCAN+rVV10": 0.71, "rev-vdW-DF2": 0.8, "optB88-vdW": 0.92, "spread": "0.21 eV (30%)"}, "top_eV": {"r²SCAN+rVV10": -0.18, "rev-vdW-DF2": 0.07, "optB88-vdW": -0.14, "spread": "0.25 eV (139%)"}, "vibrations": "estimated", "log10_prefactor_per_second_at_250_C": 11.3, "notes_on_the_results": {"doubts": ["By r²SCAN+rVV10 at 250 °C its H could return within a second, so its rate holds only if that H is carried off."]}}, "log10_rate_of_the_fastest_reaction_per_site_per_second": {"r²SCAN+rVV10": [-0.6, -1.3, -1.7], "rev-vdW-DF2": [-3.6, -3.7, -3.7], "optB88-vdW": [-1.0, -1.6, -1.9], "spread": [3.0, 2.4, 2.0]}, "other_reactions": [{"equation": "Hf(NMe₂)₄ → Hf(NMe₂)₃* + NMe₂*", "notes_on_the_results": {"doubts": ["At 250 °C its product mostly falls back."]}}]}}, "comparison": {"about": "These are calculated steps on ideal slabs, and no forecast of whether or where a film grows, even where the methods agree. A rule that we built on such steps called 22 of 50 published cases of selective deposition rightly (44%), where always saying “no selectivity” gets 25. What follows comes from the same states as the rates above. The precursor's uptake is how often an empty site gains it for at least a second. Where the bound molecule stays that long, every collision is assumed to count, less any that a calculated saddle before that state turns back. Otherwise it's the collisions times the chance of its likeliest reaction that leaves its central atom there. It has a range where a product can fall back or carry that atom off, or where the whole molecule, if it ignored its neighbours, would fill most sites but leaves within a second, as the further step that uses that state up takes a second or no time. Where r²SCAN+rVV10 has a by-product leave within that second, its calculated exit is the further step, and gives no range. By our own criterion the inhibitor stays where a lone molecule takes the layer's form within 100 s at 100 Pa, and then can't return to the gas within a second. A form that loses an H to a metal, or an acidic one to a bare metallic nitride's N or a metal's adsorbed O (whose hop to the metal is assumed), stays instead unless it's over 0.2 eV uphill in free energy, with that H adsorbed or gone as H₂ at 0.1 Pa, and always where we lack the H's energy. The layer is then taken to be complete, unless heat removes one of its molecules, or takes one over the top of a scission on a metal (other than a β hydrogen's), within a second, which may only thin it, and the precursor then has no rate. Nor has it where a form that wouldn't last crosses such a top, or loses one of two fragments other than H, sooner than it returns to the gas. Otherwise, where no form stays the surface is taken to be clean, though a few molecules may still break there, and where only another form does, whose layer wasn't calculated, the precursor has no rate. A layer is full by our own cut-off on what a further molecule gains, and a missing molecule's site is as it was before the inhibitor came. Further bonds, cross-links and reactions of a molecule's leftover ligands are left out, and only a few sorts of loss were searched. A form that has given off a by-product is assumed not to return, though on a hydroxylated oxide it might, by taking a neighbouring OH's proton.", "the_inhibitor's_fate": {"W(110)": {"note": "These leave out its decomposition, which has no calculated rate.", "r²SCAN+rVV10": ["stays unless it decomposes", "stays unless it decomposes", "stays unless it decomposes"], "rev-vdW-DF2": ["stays unless it decomposes", "stays unless it decomposes", "stays unless it decomposes"], "optB88-vdW": ["stays unless it decomposes", "stays unless it decomposes", "stays unless it decomposes"]}, "hydroxylated Si₃N₄": {"r²SCAN+rVV10": ["reacts too slowly to stay", "reacts too slowly to stay", "reacts too slowly to stay"], "rev-vdW-DF2": ["reacts too slowly to stay", "reacts too slowly to stay", "reacts too slowly to stay"], "optB88-vdW": ["reacts too slowly to stay", "reacts too slowly to stay", "reacts too slowly to stay"], "HSE06-D3(BJ)": ["reacts too slowly to stay", "reacts too slowly to stay", "reacts too slowly to stay"], "ωB97M-V": ["reacts too slowly to stay", "reacts too slowly to stay", "reacts too slowly to stay"]}}, "log10_of_the_precursor's_uptake_on_W(110)_over_that_on_hydroxylated Si₃N₄": {"without the inhibitor": {"r²SCAN+rVV10": [0.0, 0.0, 0.1], "rev-vdW-DF2": [0.0, 0.0, 0.3], "optB88-vdW": [0.0, 0.0, 0.0], "spread": [0.0, 0.0, 0.3]}}, "at_250_C": {"the inhibitor": "By r²SCAN+rVV10, on W(110) the inhibitor stays unless it decomposes, and on hydroxylated Si₃N₄ it reacts too slowly to stay. On W(110) no rate is given for the layer's loss by heat.", "without the inhibitor": "By r²SCAN+rVV10, on W(110) the precursor binds by 4.0 eV and stays, and is assumed to be taken up at every collision, which is an upper limit, as any barrier on its way in is left out. On hydroxylated Si₃N₄ the precursor is taken up by reacting (O–H* + Hf(NMe₂)₄ → O–Hf(NMe₂)₃* + HNMe₂), at about 10^4 s⁻¹. Its calculated uptake is within tenfold on the two by all 3 methods. It's over 1 s⁻¹ on both by all 3 methods."}}, "run_times": {"about": "Measured hours of all the calculations that this pair draws on, most of which other records share. A card is a GPU.", "programs": ["dft", "dft", "PET-MAD-S 1.6.0", "simple-dftd3 1.7"], "r²SCAN+rVV10": {"core_hours": 1003.41, "card_hours": 0.03}, "rev-vdW-DF2": {"core_hours": 99.0}, "optB88-vdW": {"core_hours": 99.29}, "HSE06-D3(BJ)": {"core_hours": 1.59, "card_hours": 0.07}, "ωB97M-V": {"core_hours": 0.64, "card_hours": 0.18}, "searches, and other runs": {"core_hours": 505.46, "card_hours": 0.32}}}